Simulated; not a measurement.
{"formula": "ZnAu2F8", "space_group": "C2/m", "property": "Bader charges", "method": {"name": "r²SCAN+rVV10, with Bader's analysis of the density", "program": "our DFT code", "known_error": "In our tests on over 100 crystals, our DFT code's and VASP's mean charges of an element differed by 0.01 e in the median, and by about 0.3 e at most, in perchlorates, where our DFT code's match a calculation with all the electrons."}, "notes": ["A Bader charge is not an oxidation state: in a salt it's usually smaller, and in an alloy it also counts how the atoms share the space.", "Our own script averages the atoms' charges, and gives any maximum of the density on a bond between two like atoms of a non-metal or metalloid to those atoms.", "The values leave out spin–orbit coupling.", "The remaining notes are on the crystal's structure and ground state.", "In our tests on compounds of Rh, Ir, Pd, Pt or Au with oxygen or a halogen, the gap in r²SCAN+rVV10 was typically 30 to 50% narrower than HSE06's, which may itself be too wide."], "structure": {"cell": {"a": 8.926, "b": 6.418, "c": 5.261, "beta": 101.42}, "sites": [["Zn", "2a", 0, 0, 0], ["Au", "4i", 0.3456, 0, 0.7424], ["F", "4i", 0.1254, 0, 0.7337], ["F", "4i", 0.4394, 0, 0.2512], ["F", "8j", 0.1495, 0.1972, 0.2386]], "relaxed_in": "r²SCAN+rVV10", "starting_structure": "a calculated one from the Alexandria database"}, "values": {"mean_charges_e": {"Zn": 1.56, "Au": 1.58, "F": -0.59}, "mean_basin_volumes_Å3": {"Zn": 8.8, "Au": 16.2, "F": 13.3}}, "ground_state": {"method": "r²SCAN+rVV10", "program": "our DFT code", "energy_above_hull_meV_per_atom": 19, "magnetic_order": "none"}, "notes_on_the_results": {"notes": ["The remaining notes are on the crystal's structure and ground state.", "The crystal lies 19 meV per atom above another structure of this formula, a measured one (COD 1510406) in space group P2_1/c."]}, "run_times": {"this_property": ["Our DFT code, r²SCAN+rVV10 single point with Bader charges (11 atoms, 288 k-points): 8 s on 16 vCPUs (AMD EPYC)."]}}